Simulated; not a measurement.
{"formula": "SbTe3", "space_group": "P4/mmm", "property": "optical response and colour of a metal", "method": {"name": "r²SCAN+rVV10", "program": "dft", "known_error": "In our tests on 21 metals, its reflectance near 633 nm missed the measured one by 4 percentage points in the median, but by 19 to 28 in copper, TiN and AuAl₂, and in an earlier test by 38 in VN."}, "notes": ["The spectrum is that of independent particles, without local fields or spin–orbit coupling. The free electrons' damping isn't calculated, but taken as 0.1 eV. The transitions between bands are smeared by 0.1 eV, and their lifetimes, which would smooth peaks and dips, are left out.", "A reflectance is a flat surface's at normal incidence, and the colour is that of its mirror reflection in daylight. They and ε are means over polarisations. The film is free-standing and has that mean ε, and the sunlight is AM1.5G. The sphere is far smaller than the wavelength, and a value for a range is a mean over photon energy.", "The lowest plasmon is taken as the first energy at which ε₁ rises through zero with an ε₂ under 2, or under 5 if that zero is sharp. The strongest peak of energy loss can lie far higher."], "values": {"unscreened_plasma_energy_of_free_electrons_eV": 9.88, "least_unscreened_plasma_energy_over_polarisations_eV": 9.71, "polarisation_of_plasmon_and_onset": "none, as they are those of the mean ε", "lowest_plasmon_eV": 5.5, "interband_onset_eV": null, "reflectance_percent": {"450 nm": 93, "550 nm": 94, "633 nm": 95, "650 nm": 95}, "permittivity_at_633_nm": {"ε1": -33, "ε2": 5.4}, "interband_ε2": {"0.5 eV": 85, "0.75 eV": 59, "1 eV": 32, "1.25 eV": 17, "1.5 eV": 9.4, "2 eV": 3.9, "3 eV": 1.6, "5 eV": 0.45}, "plasmonic_quality_−ε1/ε2_at_633_nm": 6.1, "colour_CIELAB": {"L*": 98, "a*": 0, "b*": 1, "C*": 1}, "sunlight_absorbed_by_an_opaque_piece_percent": 6, "daylight_through_a_10_nm_film_percent": 25, "width_of_hyperbolic_range_eV": 0.0, "absorption_of_a_small_sphere_in_water_um2_per_um3": {"400 to 700 nm": 3.4, "700 to 1350 nm": 0.51}, "mean_interband_ε2_from_800_to_2500_nm": 36}, "structure": {"cell": {"a": 4.46, "c": 6.299}, "sites": [["Sb", "1a", 0, 0, 0], ["Te", "1b", 0, 0, 0.5], ["Te", "1c", 0.5, 0.5, 0], ["Te", "1d", 0.5, 0.5, 0.5]], "relaxed_in": "r²SCAN+rVV10", "starting_structure": "a calculated one from the Alexandria database"}, "ground_state": {"method": "r²SCAN+rVV10", "program": "dft", "energy_above_hull_meV_per_atom": 124, "magnetic_order": "none"}, "notes_on_the_results": {"notes": ["The free electrons' plasma energy is 9.88 eV (10.0 across c and 9.7 along c). With the transitions between bands, the lowest plasmon lies at 5.50 eV, where the mean ε₁ rises through zero and ε₂, with the free electrons' part, is 0.70. By axis, the lowest plasmons are: 5.49 eV across c and 5.51 eV along c.", "Up to 8 eV, the mean ε₂ of the transitions between bands has a local peak of 9.0 at 7.0 eV. It is already over 1 at 0.3 eV, the lowest energy that is looked at, so no onset is given. But it falls under 1 higher up. Counting only energies below 5 eV, it stays there longest from 3.49 eV, and that stretch ends at 5.95 eV. A clear window, in which it stays under 1 just above the plasmon, is looked for only where the plasmon lies under 5 eV.", "Between 0.5 and 5 eV, a small sphere of it in water absorbs with its most prominent peak at 4.48 eV, where its cross-section for each volume is 790 μm² per μm³ and ε is −3.5 + 0.59i. The sphere's plasmon needs ε₁ near −3.5 and a small ε₂.", "From 7.00 eV to 7.08 eV, ε₁ is negative for one polarisation and positive for another. But to count as hyperbolic it has to be larger in size than ε₂ in both, and no such range is 0.05 eV wide. Within that stretch it comes nearest at 7.05 eV, where ε is 0.53 + 9.0i across c and −0.58 + 8.5i along c.", "The remaining notes are on the crystal's structure and ground state.", "The crystal's relaxation began in space group Pmmm with 4 atoms in the primitive cell, and ended within 0.03 Å of the higher symmetry of space group P4/mmm."]}, "run_times": {"this_property": ["r²SCAN+rVV10 single point with independent-particle optics (4 atoms, 480 k-points, 35 empty bands): 19 min on 4 vCPUs (AMD EPYC)."]}}